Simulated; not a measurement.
{"formula": "Sr2Bi", "space_group": "I4/mmm", "property": "thermal expansion", "method": {"name": "the quasi-harmonic approximation to first order (Grüneisen's relation), by finite displacements in r²SCAN+rVV10", "program": "The DFT code for the forces and stresses, with our own scripts for the phonons and their sums", "known_error": "In our test of r²SCAN on 24 metals, mostly elements, the mean coefficient near 300 K was typically 10% from the measured one, and nine in ten were within 27%, while along an axis r²SCAN and PBEsol differed by up to 7 × 10⁻⁶/K in seven metals, and by 17 in a layered one."}, "notes": ["The phonons are frozen waves at 7 special wavevectors, in supercells of up to 24 atoms, with the crystal pulled and pushed by up to 0.8%.", "The modes and the stiffness are kept as at 0 K, so above 300 K a real crystal's coefficient usually rises further than these do.", "The full quasi-harmonic approximation, which lets the crystal soften as it swells, is no surer than the first order. Here the full approximation takes each frequency as a straight line in the strain. In our test on seven cubic crystals, a fifth to a third of its rise over the first-order value came from that simplification.", "In our test, a finer set of wavevectors typically moved the Grüneisen parameter of a group of modes by under 0.1, but by up to 0.4, and its mean frequency by up to 6%.", "The listed modes are at the volume of 0 K, and their Grüneisen parameters are for pressure from all sides. A single mode's is less sure than a group's, above all at a low frequency.", "In a metal the axes are much less sure than their mean.", "Left out are defects, melting and other changes of phase, and any anharmonicity beyond the modes' shift with strain.", "A mean coefficient is over the directions, and at one temperature unless a range is named. The bulk moduli are Reuss's bound. Those at 0 and 300 K are the static lattice's at those temperatures' volumes, so they have only the softening that comes from swelling. The modes are grouped by frequency, and their Grüneisen parameters are weighted by heat capacity. Those, the thermal pressures and any compliances are at the volume of 0 K with zero-point motion, and the mean coefficient is the thermal pressure over three times the modulus there.", "Wavevectors q are in the reciprocal axes of the conventional cell.", "The vibrations are calculated without spin–orbit coupling, which can shift them with such heavy atoms."], "caution": "Some of these results are doubtful; see the notes after them.", "structure": {"cell": {"a": 5.083, "c": 17.989}, "sites": [["Sr", "4c", 0, 0.5, 0], ["Sr", "4e", 0, 0, 0.1771], ["Bi", "4e", 0, 0, 0.3646]], "relaxed_in": "r²SCAN+rVV10", "starting_structure": "a calculated one from the Materials Project"}, "values": {"mean_linear_expansion_at_300_K_1e-6_per_K": 18.8, "expansion_by_axis_at_300_K_1e-6_per_K": {"a": 22, "b": 22, "c": 12.9}, "thermal_pressure_by_axis_at_300_K_MPa_per_K": {"a": 1.5, "b": 1.5, "c": 1.6}, "compliances_at_0_K_per_TPa": {"S11 + S12": 17.7, "S13": -3.19, "S33": 14.2}, "mean_linear_expansion_by_temperature_1e-6_per_K": {"100 K": 17.0, "200 K": 18.5, "300 K": 18.8, "400 K": 18.8, "500 K": 18.9, "700 K": 18.9, "1000 K": null, "1300 K": null}, "mean_linear_expansion_from_300_to_1000_K_1e-6_per_K": null, "fully_quasi_harmonic_expansion_at_300_K_1e-6_per_K": 21, "electrons_part_of_expansion_1e-6_per_K": -0.1, "mean_gruneisen_parameter_at_300_K": 1.45, "mean_frequency_by_third_of_the_modes_cm-1": {"lowest": 52, "middle": 75, "highest": 119}, "gruneisen_parameter_by_third_of_the_modes": {"lowest": 1.6, "middle": 1.7, "highest": 1.1}, "part_of_mean_expansion_by_third_of_the_modes_1e-6_per_K": {"lowest": 6.8, "middle": 7.4, "highest": 4.6}, "thermal_pressure_at_300_K_MPa_per_K": 1.5, "zero_point_swelling_percent_of_volume": 0.32, "volume_at_300_K_Å3_per_atom": 39.4, "density_at_300_K_g_per_cm3": 5.4, "static_bulk_modulus_GPa": 28, "bulk_modulus_at_0_K_GPa": 27, "bulk_modulus_at_300_K_GPa": 26, "heat_capacity_at_constant_pressure_at_300_K_J_per_K_mol_atoms": 25.4, "specific_heat_at_300_K_J_per_g_K": 0.198, "electrons_part_of_heat_capacity_J_per_K_mol_atoms": 0.2, "calculated_wavevectors": [{"at": "q = (0, 0, 1)", "percent_of_zone": 6.2, "modes_as_cm-1_and_gruneisen_parameter": [[27, 0.1], [27, 0.1], [40, 0.9], [40, 0.9], [62, 1.0], [63, 1.1], [70, 3.0], [70, 3.0], [71, 1.3], [80, 2.4], [80, 2.4], [83, 1.2], [83, 1.2], [97, 1.0], [119, 1.1], [130, 1.4], [138, 0.6], [138, 0.6]]}, {"at": "q = (1/4, 0, 3/4)", "percent_of_zone": 25.0, "modes_as_cm-1_and_gruneisen_parameter": [[37, 1.1], [39, 1.3], [48, 1.5], [49, 1.0], [60, 1.2], [63, 2.2], [68, 2.7], [71, 1.1], [76, 2.4], [78, 1.6], [83, 2.0], [88, 1.2], [93, 1.2], [109, 1.1], [118, 1.2], [126, 1.3], [132, 0.7], [133, 0.8]]}, {"at": "q = (1/2, 0, 1/2)", "percent_of_zone": 12.5, "modes_as_cm-1_and_gruneisen_parameter": [[48, 1.7], [53, 1.0], [54, 1.4], [55, 2.1], [63, 2.1], [65, 2.4], [65, 1.2], [67, 1.7], [69, 2.2], [79, 1.4], [88, 1.9], [97, 0.7], [109, 1.3], [114, 1.1], [115, 1.3], [119, 0.5], [125, 1.1], [127, 1.0]]}, {"at": "q = (1/4, 1/4, 1/2)", "percent_of_zone": 12.5, "modes_as_cm-1_and_gruneisen_parameter": [[39, 0.9], [43, 1.5], [54, 0.8], [55, 1.8], [58, 2.9], [60, 1.8], [68, 2.0], [72, 1.6], [74, 1.2], [76, 2.4], [77, 1.3], [92, 1.9], [104, 1.3], [106, 0.9], [106, 1.0], [121, 1.2], [124, 1.1], [147, 0.8]]}, {"at": "q = (1/4, 1/4, 1)", "percent_of_zone": 12.5, "modes_as_cm-1_and_gruneisen_parameter": [[44, 0.9], [46, 2.4], [49, 1.5], [54, 1.4], [57, 2.5], [64, 1.5], [67, 1.9], [71, 1.3], [73, 1.7], [75, 1.3], [81, 2.2], [89, 1.9], [106, 0.9], [106, 1.2], [109, 1.1], [121, 1.4], [122, 0.9], [145, 0.8]]}, {"at": "q = (1/2, 1/4, 1/4)", "percent_of_zone": 25.0, "modes_as_cm-1_and_gruneisen_parameter": [[50, 2.4], [54, 1.3], [54, 1.9], [57, 1.4], [59, 1.5], [62, 2.0], [66, 1.4], [66, 1.2], [71, 1.8], [74, 1.3], [80, 1.4], [85, 1.9], [95, 1.8], [106, 1.4], [111, 1.1], [118, 1.3], [140, 0.9], [141, 0.7]]}, {"at": "q = (1/2, 1/2, 0)", "percent_of_zone": 6.2, "modes_as_cm-1_and_gruneisen_parameter": [[46, 4.2], [50, 0.0], [54, 0.8], [56, 1.9], [56, 0.7], [58, 2.7], [62, 1.0], [65, 0.7], [66, 1.1], [68, 1.4], [69, 3.4], [86, 2.5], [99, 1.9], [104, 1.9], [107, 1.1], [113, 1.3], [149, 0.7], [150, 1.0]]}]}, "measured": ["Measured: density 5.75 g/cm³ (La2Sb type, X-ray diffraction).", "Measured: volume 36.98 Å³/atom (diffraction)."], "ground_state": {"method": "r²SCAN+rVV10", "program": "dft", "energy_above_hull_meV_per_atom": 25, "magnetic_order": "none"}, "notes_on_the_results": {"notes": ["The wavevectors were chosen by the learned potentials PET-OMAD and PET-MAD, which give 10.4 and 19.8 × 10⁻⁶/K for the mean coefficient at 300 K, on structures that the potentials relaxed and DFT didn't. To judge by them, this set may miss the mean coefficient by 0.5 × 10⁻⁶/K, and an axis by 0.8.", "By 1000 K its length along an axis has changed by over 1.7%, beyond which this first-order theory isn't trusted. At face value, and if the crystal stays solid, its mean coefficients in 10⁻⁶/K are 18.8 at 1000 K, 18.8 at 1300 K and an average of 18.8 from 300 to 1000 K, none of which is counted as a result.", "Modes with a negative Grüneisen parameter cancel under 1% of what the rest adds to the mean coefficient.", "In DFT the crystal has no imaginary mode at the wavevectors that were calculated for these numbers, near the volume that zero-point motion gives it. The electrons are smeared by 0.25 eV, which can hide an instability that comes from states near the Fermi level. The crystal is stable throughout the zone in the learned potentials PET-OMAD, PET-MAD and PET-OMat, on structures that the potentials relaxed and DFT didn't.", "A separate calculation of its harmonic spectrum, by frozen waves, found no imaginary mode at its own wavevectors."]}, "run_times": {"this_property": ["The learned potential PET-OMAD, relaxation, and quasi-harmonic phonons in supercells (6-atom unit cell): 53 s on 4 vCPUs (Intel Xeon).", "The learned potential PET-MAD, relaxation, and quasi-harmonic phonons in supercells (6-atom unit cell): 64 s on 4 vCPUs (Intel Xeon).", "The learned potential PET-OMat, relaxation, and quasi-harmonic phonons in supercells (6-atom unit cell): 49 s on 4 vCPUs (Intel Xeon).", "r²SCAN+rVV10 single point, 14 runs (6 atoms, 392 k-points): 12 to 20 s each on 4 vCPUs (AMD EPYC), summing to 4.0 min.", "r²SCAN+rVV10 single point, 148 runs: from 12 s (12 atoms, 64 k-points) to 94 s (24 atoms, 36 k-points) on 16 vCPUs, summing to 81 min.", "Together these used 22 vCPU-hours."]}}